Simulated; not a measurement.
{"fragment": "O", "formula": "O", "face": "C49-TiSi₂(021)", "about": "Part of a network of reactions for the thermal atomic layer deposition of TiSi2 on itself. The slab was cut from the crystal at rev-vdW-DF2's lattice (a = 3.537, b = 13.585, c = 3.572 Å), and is 8.6 Å thick, with its lowest 56% of atoms held and Si outermost. In rev-vdW-DF2 it had the lowest surface energy, by only 0.1%, of 34 endings of 9 low-index faces that aren't polar, each in its smallest cell, at chemical potentials midway between those of the film's equilibria with its two neighbouring solids. In rev-vdW-DF2's tests of this slab with Cl, CO and an adatom, a finer k-mesh than the energies' moved an energy of adsorption by up to 0.010 eV (0.7%), a wider cell (where the site was the same) by 0.01 eV (0.8%), and more held layers by 0.04 eV (3.3%), where the percentages are of those energies' mean size. By rev-vdW-DF2's static energies this ending would take up more Si even at the film's Si-poor limit, so a lone fragment here binds to a face that would probably be partly covered. The solid TiSi2 of a cycle's reactions is the usual form, against which this one's static energy is -0.015 eV an atom in rev-vdW-DF2. The film is taken to be this form of the crystal, though it may grow in another, or be amorphous.", "method": "Plane-wave PAW DFT. rev-vdW-DF2 made the structures and vibrations, from starts that learned potentials proposed, and r²SCAN+rVV10, optB88-vdW and RPBE are single points on those structures. optB88-vdW is close kin to rev-vdW-DF2, so their agreement shows little, and RPBE has no dispersion, so it binds large fragments too weakly. A star marks what is adsorbed. Each fragment is alone in its cell on a clean face, where a film that grows is crowded and rough. Energies are electronic, with no zero-point energy unless they say so. The slab is Ti30Si60, with its lowest 50 atoms held, in a cell of 1.36 nm² by 22.5 Å, with a dipole correction. Its k-mesh is 2×2 shifted for structures and 3×3 for energies, which are extrapolated from a Gaussian smearing of 0.2 eV. Each energy had a search for lower electronic states. rev-vdW-DF2's also tested for a magnet, and the other methods have spin only where it found one. Free molecules and solids were relaxed in rev-vdW-DF2 too, in cells and meshes of their own, and each method has one cutoff for them and the slab. Atoms count as bonded within 1.22 times the sum of their covalent radii plus 0.1 Å, and hollows of different stacking aren't told apart. Wavenumbers are with the slab held still, so by the reduced mass the stretch of a bond to one of its atoms is too low, by up to about half where that atom is much the lighter.", "search": "The learned potential PET-MAD relaxed 32 starts, which were made by docking it at random sites. Another learned potential relaxed 48 more starts. DFT relaxed 2 of the proposed structures.", "known_errors": ["Against 9 binding energies of H, O and small molecules on Ru, Rh and Ir, derived from measurements, the mean absolute error was 0.33 eV (29% of the mean size) in rev-vdW-DF2, 0.49 (43%) in r²SCAN+rVV10, 0.33 (29%) in optB88-vdW and 0.29 (25%) in RPBE. In rev-vdW-DF2, all of them were too strong. RPBE's error is mostly that of NH₃ and two alkanes, which it binds too weakly or not at all. In rev-vdW-DF2, 7 differences between them of over 0.2 eV (0.61 on average) were 25% off, and 100% had the right sign. So rev-vdW-DF2 missed our pass mark (0.2 eV and 25%, with differences under 50% off and 85% right in sign). Trends between faces are barely tested. No measured case had a halogen, a precursor or a large ligand, or was on Mo or a compound.", "A random 75 early fragments were searched again, about three times as hard and from another seed. In rev-vdW-DF2 that found a state over 0.1 eV lower (3% of a mean formation energy) in 6 of them, by at most 0.8 eV. The larger ones among them had had about 50 to 65 starts on PET-MAD, where later ones have 112."], "formation_energy_eV": {"reaction": "H2O(g) → O* + H2(g)", "rev-vdW-DF2": -1.33, "r²SCAN+rVV10": -1.28, "optB88-vdW": -1.45, "RPBE": -0.88, "range": "0.57 eV, 46% of their mean size (0.17 eV without RPBE)", "signs": "agree"}, "in_rev-vdW-DF2": {"bonded": "O to 1 Si and 2 Ti", "bonds_to_the_slab_Å": {"O1–Si(s)": [1.7], "O1–Ti(s)": [2.11, 2.11]}, "bader_charge_e": -1.43, "work_function_eV": {"clean": 4.95, "with_it": 4.98}, "d_band_centre_of_the_bonded_atoms_when_clean_eV": 1.01, "largest_move_of_a_slab_atom_Å": 0.31, "wavenumbers_cm-1": "295 336 593", "poses_and_their_eV_above_it_on_the_structures_mesh": [["O to 1 Si and 2 Ti", 0.0], ["O to 1 Si and 1 Ti", 0.03]], "structure_Å": "O1 0.00 0.00 0.36; Ti(s) -1.43 0.83 -0.96; Ti(s) 1.02 -1.30 -0.96; Si(s) 1.10 1.27 0.10"}, "run_times": ["a search for a fragment's poses with the learned potential PET-MAD (91 atoms): 96 s on 16 vCPUs (Intel Xeon).", "relaxations with a learned potential, and not DFT (91 atoms): 3 s on one shared H100.", "rev-vdW-DF2 relaxation of a slab, 3 runs (90 to 91 atoms): 43 to 52 s each on 16 vCPUs (AMD EPYC, Intel Xeon).", "rev-vdW-DF2 single point on a slab, with a search for lower electronic states, 4 runs (90 to 91 atoms): 19 to 481 s each on 16 vCPUs (AMD EPYC, Intel Xeon).", "r²SCAN+rVV10 single point on a slab, with a search for lower electronic states, 2 runs (90 to 91 atoms): 162 to 239 s each on 16 vCPUs (AMD EPYC, Intel Xeon).", "optB88-vdW single point on a slab, with a search for lower electronic states, 2 runs (90 to 91 atoms): 39 to 46 s each on 16 vCPUs (AMD EPYC).", "RPBE single point on a slab, with a search for lower electronic states, 2 runs (90 to 91 atoms): 59 to 95 s each on 16 vCPUs (Intel Xeon).", "rev-vdW-DF2 force constants of an adsorbate by finite differences in the DFT code (91 atoms): 76 s on 16 vCPUs (AMD EPYC)."]}